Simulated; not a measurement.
{"formula": "ZrFe6Ge6", "space_group": "P6/mmm", "property": "magnetic moments under pressure", "method": {"name": "r²SCAN, from cells of slightly less and more volume with the shape and atoms relaxed, at 0 K", "program": "dft", "known_error": "In our tests of r²SCAN on three strongly magnetic metals, the net moment's fall with pressure was within 12% of the measured one in two of them, but three times too small in YFe₂, and in 29 crystals whose d ln m/d ln V was 1 or more, another meta-GGA found no magnetic order in half, and typically differed by a factor of two in the rest."}, "notes": ["The remaining notes are on the crystal's structure and ground state.", "r²SCAN can give a metal moments that are too large, or that the real one lacks, and can choose the wrong order."], "values": {"log_moment_slope_with_log_volume": 0.81, "hydrostatic_bulk_modulus_GPa": 143}, "structure": {"cell": {"a": 5.071, "c": 8.113}, "sites": [["Zr", "1a", 0, 0, 0], ["Fe", "6i", 0.5, 0, 0.2504], ["Ge", "2c", "1/3", "2/3", 0], ["Ge", "2d", "1/3", "2/3", 0.5], ["Ge", "2e", 0, 0, 0.339]], "relaxed_in": "r²SCAN", "starting_structure": "a calculated one from the Materials Project"}, "ground_state": {"method": "r²SCAN", "program": "dft", "energy_above_hull_meV_per_atom": 0, "magnetic_order": "antiferromagnetic"}, "notes_on_the_results": {"notes": ["With 2% less and more volume (steps of 0.02 in ln V), and the shape and atoms relaxed, in the same magnetic order, the pressure changes by +2.99 and −2.72 GPa, which is a bulk modulus of 143 GPa. Each 1% of volume changes a by 0.35% and c by 0.29%.", "The integral of the spin density's size, which is 1.29 μB per atom, changes by −1.65% when squeezed and by +1.61% when stretched, so d ln m/d ln V is 0.81."]}, "run_times": {"this_property": ["r²SCAN relaxation in a fixed cell, 5 runs (13 atoms, 600 k-points, spin-polarised): from 27 s (1 step) to 59 s (4 steps) on 16 vCPUs (AMD EPYC), summing to 3.5 min."]}}